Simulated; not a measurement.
{"formula": "Nb2Ga", "space_group": "P4_2/mnm", "property": "relaxed structure and formation energy", "method": {"name": "r²SCAN", "program": "dft", "known_error": "On alloys and other crystals with few anions or none in our tests, it missed measured formation enthalpies by 0.05 eV per atom and volumes by 1.5% on average. Its competing phases and elements may have used any of our builds. Put on one zero, their energies agreed within 0.13 meV per atom in nine of ten, but about one magnetic run in fifty ended in another state."}, "notes": ["A learned potential took the relaxation's first steps, and DFT finished it. No distortion of lower symmetry was looked for, except any that an order of spins or orbitals brings, so the crystal may be unstable against one.", "The hull is built from a list of measured and predicted phases of these elements, in the same method. Most of those were relaxed by a learned potential and then loosely by DFT, which in a few left the potential's cell as it was.", "In our tests the cohesive energies of 22 transition metals missed by 0.4 eV per atom on average, and a compound carries its elements' errors in proportion.", "The states at the Fermi level are averaged over about 0.1 eV.", "A label such as Nb1 counts that element's sites, in the structure's order.", "The formation energy is relative to bcc Nb and α-Ga.", "Our list of phases has no other structure of this formula, so none was compared."], "structure": {"cell": {"a": 9.896, "c": 5.147}, "sites": [["Nb", "4f", 0.3966, 0.3966, 0], ["Nb", "8i", 0.1285, 0.4643, 0], ["Nb", "8j", 0.1813, 0.1813, 0.252], ["Ga", "2a", 0, 0, 0], ["Ga", "8i", 0.0676, 0.7373, 0]], "relaxed_in": "r²SCAN", "before_relaxation": {"source": "a calculated one from the Alexandria database", "space_group": "P4_2/mnm", "cell": {"a": 9.948, "c": 5.196}, "sites": [["Nb", "4f", 0.3971, 0.3971, 0], ["Nb", "8i", 0.1287, 0.4643, 0], ["Nb", "8j", 0.1816, 0.1816, 0.2518], ["Ga", "2a", 0, 0, 0], ["Ga", "8i", 0.0673, 0.7367, 0]]}}, "values": {"formation_energy_eV_per_atom": -0.361, "energy_above_hull_meV_per_atom": 13, "cohesive_energy_eV_per_atom": 5.6, "band_gap_eV": 0.0, "states_at_fermi_level_per_eV_per_atom": 0.6, "unenhanced_sommerfeld_coefficient_mJ_per_K2_per_mol_of_atoms": 1.42, "density_g_per_cm3": 8.42, "volume_Å3_per_atom": 16.8, "magnetic_order": "none", "dimensions_of_bonding": 3, "is_polar": false, "nearest_neighbours_Å": {"Nb–Nb": 2.55, "Ga–Ga": 2.68}, "neighbours": {"Nb1": "9 Nb at 2.74 to 3.28 Å and 6 Ga (2 at 2.95 and 4 at 3.04 Å)", "Nb2": "10 Nb (2 at 2.64 to 2.74 and 8 at 3.13 to 3.18 Å) and 4 Ga (1 at 2.77, 1 at 2.78 and 2 at 2.81 Å)", "Nb3": "9 Nb (2 at 2.55 to 2.59 and 7 at 3.13 to 3.28 Å) and 5 Ga (3 at 2.85 and 2 at 2.90 Å)", "Ga1": "4 Ga at 2.68 Å and 8 Nb (4 at 2.85 and 4 at 2.95 Å) [icosahedron]", "Ga2": "2 Ga at 2.68 and 2.73 Å and 10 Nb at 2.77 to 3.04 Å [icosahedron]"}, "lowest_mixture_of_other_formulas": [{"formula": "Nb3Ga2", "space_group": "P4/mbm", "share_of_atoms": 0.833, "formation_energy_eV_per_atom": -0.449, "structure_is_from": "the Materials Project"}, {"formula": "Nb", "share_of_atoms": 0.167}], "energy_above_that_mixture_meV_per_atom": 13}, "notes_on_the_results": {"notes": ["The relaxed crystal is itself among the listed phases, one built by analogy with a form of Nb₂Al.", "No lower state came from starting with parallel or opposed spins."]}, "run_times": {"relaxation_and_ground_state": ["The learned potential PET-MAD, first guess at the structure, which DFT may not use (30 atoms): 12 s on 4 vCPUs (Intel Xeon).", "r²SCAN single point, 2 runs (30 atoms): 32 s (72 k-points, light settings) and 47 s (24 k-points, spin-polarised) on 4 vCPUs (Intel Xeon).", "r²SCAN single point, 10 runs: from 14 s to 81 s (both of those: 30 atoms, 72 k-points, spin-polarised, light settings) on 16 vCPUs (Intel Xeon), summing to 6.0 min.", "r²SCAN relaxation (30 atoms, 72 k-points, 6 steps): 24 s on 16 vCPUs (Intel Xeon).", "r²SCAN single point with band energies (30 atoms, 80 k-points, bands at 72 k-points): 34 s on 16 vCPUs (Intel Xeon).", "Together these used 2.0 vCPU-hours."]}}